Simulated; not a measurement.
{"formula": "K3ScCl6", "space_group": "P2_1/c", "property": "effective masses", "method": {"name": "r²SCAN+rVV10 without spin–orbit coupling or phonons, as the bare bands' conductivity masses, averaged over each edge's carriers at 300 K", "program": "The DFT code and BoltzTraP2 26.3.1"}, "notes": ["A carrier's mass is the harmonic mean over directions.", "The distance to the next band is the least at one k-point, among the states within 0.1 eV of the edge.", "A density-of-states mass gives the effective density of states at 300 K, and can lie under the conductivity mass where a band isn't parabolic.", "Values are capped at 50 mₑ. A heavier mass is only rough, and the interpolation's noise can make it far too light.", "The remaining notes are on the crystal's structure and ground state.", "The gap of a halide in r²SCAN+rVV10 is typically 25 to 35% too narrow, by our tests."], "caution": "Some of these results are doubtful; see the notes after them.", "structure": {"cell": {"a": 12.721, "b": 7.522, "c": 12.113, "beta": 109.75}, "sites": [["K", "4e", 0.1072, -0.0287, 0.3726], ["K", "4e", 0.3162, 0.5575, 0.2661], ["K", "4e", 0.3197, 0.0765, 0.1096], ["Sc", "2a", 0, 0, 0], ["Sc", "2d", 0.5, 0, 0.5], ["Cl", "4e", 0.1042, 0.2156, 0.5852], ["Cl", "4e", 0.1065, 0.5214, 0.3639], ["Cl", "4e", 0.1431, 0.6781, 0.646], ["Cl", "4e", 0.3415, 0.1991, 0.3915], ["Cl", "4e", 0.3565, 0.7192, 0.0056], ["Cl", "4e", 0.4992, 0.6329, 0.8099]], "relaxed_in": "r²SCAN+rVV10", "starting_structure": "a calculated one from the Materials Project"}, "values": {"electron_mass_mₑ": 22, "electron_masses_by_direction_mₑ": {"normal to the ab plane": 17, "along b": 19, "along a": 38}, "electron_density_of_states_mass_mₑ": 12, "effective_density_of_conduction_states_at_300_K_per_cm3": 1.1e+21, "conduction_bottom_at": "Γ", "distance_to_the_next_conduction_band_eV": 0.0, "hole_mass_mₑ": 5.8, "hole_masses_by_direction_mₑ": {"along c": 2.8, "along b": 6.5, "normal to the bc plane": "over 50"}, "hole_density_of_states_mass_mₑ": 5.3, "effective_density_of_valence_states_at_300_K_per_cm3": 3.1e+20, "valence_top_at": "Γ", "distance_to_the_next_valence_band_eV": 0.0}, "ground_state": {"method": "r²SCAN+rVV10", "program": "dft", "energy_above_hull_meV_per_atom": 0, "magnetic_order": "none"}, "notes_on_the_results": {"notes": ["Holes, whose edge lies at Γ: 2.83 mₑ along c, 6.53 along b and 97 normal to the bc plane, with a harmonic mean of 5.81. Their density-of-states mass, with all bands and valleys, is 5.29 mₑ. At the edge's own wavevector, the next band lies 0.10 eV lower. Among the states within 0.1 eV of the edge, that vertical distance falls to zero."], "on_the_method": {"known_error": "We have no test on bands as narrow as its electrons' and holes', whose masses depend strongly on the functional, and whose real carriers often hop as small polarons."}}, "run_times": {"this_property": ["r²SCAN+rVV10 single point with band energies, 5 runs (40 atoms, 12 k-points): from 18 s (bands at 20 k-points) to 2.6 min (bands at 320 k-points) on 16 vCPUs (AMD EPYC), summing to 7.9 min.", "BoltzTraP2, band interpolation and Boltzmann transport (40 atoms, 29 bands, 395 irreducible k-points): 4 s on 4 vCPUs (AMD EPYC).", "Together these used 2.1 vCPU-hours."]}}